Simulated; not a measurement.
{"formula": "C3H8ON2", "space_group": "Fdd2", "property": "Pockels effect", "method": {"name": "r²SCAN perturbation theory for χ⁽²⁾, the Raman tensors and the Born charges, and r²SCAN+rVV10 finite displacements for the vibrations at Γ, in a clamped cell at 0 K and at low optical frequency", "program": "The DFT code, with our own scripts for combining those by Veithen, Gonze and Ghosez's formula", "known_error": "The error of these figures isn't known, since our tests against measurement counted no such run."}, "notes": ["The groups that contain hydrogen are held in one orientation here. In a real crystal such groups often turn or are disordered, which can average their share of the effect away.", "The remaining notes are on the crystal's structure and ground state.", "In a crystal of molecules, the gap in r²SCAN+rVV10 was typically 35 to 45% narrower than by G₀W₀ in our tests."], "caution": "Some of these results are doubtful; see the notes after them.", "structure": {"cell": {"a": 11.108, "b": 18.712, "c": 4.535}, "sites": [["C", "8a", 0, 0, 0], ["C", "16b", 0.0701, 0.1755, 0.2701], ["H", "16b", -0.0005, 0.1639, 0.4302], ["H", "16b", 0.0288, 0.2025, 0.0825], ["H", "16b", 0.0807, 0.4698, 0.8811], ["H", "16b", 0.1083, 0.1248, 0.1943], ["O", "8a", 0, 0, 0.7248], ["N", "16b", 0.0911, 0.4709, 0.6584]], "relaxed_in": "r²SCAN+rVV10", "starting_structure": "a measured one from the Crystallography Open Database"}, "values": {"largest_r_pm_per_V": null, "largest_n3r_pm_per_V": null, "largest_n3r_over_the_permittivity_along_the_field_pm_per_V": null}, "ground_state": {"method": "r²SCAN+rVV10", "program": "dft", "energy_above_hull_meV_per_atom": 96, "magnetic_order": "none"}, "notes_on_the_results": {"notes": ["This run failed a check, so its figures are only in these notes, as calculated, and aren't given as values. The polar vibrations' springs are so weak, above all that of the one at 100 cm⁻¹, that an error of 0.06 eV/Å² in the force constants could change the result by more than a quarter. That vibration's kinetic energy is 70% H, 19% O and 10% C.", "The electrons' response keeps r²SCAN's own gap, which is about 4.9 eV on its k-mesh, though a mesh can miss the band edges. The cell is clamped, as above its acoustic resonances, so the part that a piezoelectric strain adds is left out.", "r in pm/V, with its electrons' and its ions' parts in brackets, and x, y and z along a, b and c: r₃₃ = −1.58 (−0.51, −1.08), r₂₃ = −1.20 (−0.75, −0.45), r₄₂ = −1.17 (−0.69, −0.49), r₁₃ = −0.82 (−0.83, +0.01), r₅₁ = −0.55 (−0.82, +0.27), and symmetry gives the rest.", "The largest coefficient for any polarisation of the light and direction of the field is 1.83 pm/V, for light polarised at θ = 39° from z and φ = 90° from x, and a field at θ = 39° from z and φ = 90° from x. The clamped permittivity along that field is 2.97.", "Of that coefficient, taken as positive, the electrons give +0.89 pm/V and the ions +0.94. The ions' largest parts come from the vibrations at 118 cm⁻¹ (−0.46 pm/V, with its kinetic energy 45% on N, 32% on C and 23% on H), 141 cm⁻¹ (+0.28 pm/V, with 39% on H, 35% on C and 22% on O) and 100 cm⁻¹ (+0.24 pm/V, with 70% on H, 19% on O and 10% on C). An error of 0.06 eV/Å² in the force constants could change the largest r by up to about 0.74 pm/V.", "The electrons' refractive index n at low frequency is 1.553 for light polarised along a, 1.491 along b and 1.557 along c. A field E changes the refractive index n by −n³rE/2.", "The product n³r reaches 6.60 pm/V, for about the same light and field as r.", "The ratio of n³r to the clamped permittivity along the field reaches 2.24 pm/V, for about the same light and field as r.", "The remaining notes are on the crystal's structure and ground state.", "Its volume ends 8% smaller than in the measured structure from which it began. The calculation leaves out thermal and zero-point expansion.", "Another structure of this formula, one from the Materials Project in space group P2_1/c, made of separate C₃H₈ON₂ molecules whose atoms are bonded differently, lies 8 meV per atom below the crystal."]}, "run_times": {"this_property": ["r²SCAN DFPT Raman tensors and χ⁽²⁾ with their ground state (28 atoms, 24 k-points, 64-point k-mesh for the field's response in a reduced basis): 6.5 min on 16 vCPUs (AMD EPYC).", "r²SCAN+rVV10 finite-difference Γ-point phonons with their ground state (28 atoms, 48 k-points): 8.6 min on 16 vCPUs (AMD EPYC).", "r²SCAN DFPT permittivity and Born charges with their ground state (28 atoms, 48 k-points): 30 s on 16 vCPUs (AMD EPYC).", "Together these used 4.2 vCPU-hours."]}}